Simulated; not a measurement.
{"formula": "EuThGe2O7", "space_group": "C2", "property": "plasma frequency and Fermi velocity", "method": {"name": "r²SCAN", "program": "The DFT code and BoltzTraP2 26.3.1", "known_error": "In our tests on 28 metals, its plasma frequencies missed the measured ones by 13% in the median and were mostly too high, most of all in the magnets Fe and FeSn, at 1.7 and 2.6 times the measured."}, "notes": ["BoltzTraP2 interpolated the bands from 918 irreducible k-points. The sums over the Fermi surface are at 300 K, without spin–orbit coupling. The plasma frequency is Drude's, unscreened. All electrons are taken to have one mean free path λ, which isn't calculated. Correlations that make electrons heavier are left out.", "r²SCAN puts europium's filled 4f states too high, so the real crystal may be a semiconductor, with no Fermi surface.", "These are the figures of the magnetic order that is given, and can change much with that order.", "The remaining notes are on the crystal's structure and ground state.", "r²SCAN can make the volume of a compound of divalent Eu 5% too small.", "r²SCAN can choose the wrong magnetic order in a metal."], "caution": "Some of these results are doubtful; see the notes after them.", "values": {"plasma_frequency_eV": 0.53, "rms_fermi_velocity_1e5_m_per_s": 1.27, "resistivity_times_mean_free_path_1e-16_ohm_m2": 468, "lowest_plasma_frequency_eV": 0.52, "highest_plasma_frequency_eV": 0.56, "resistivity_times_mean_free_path_along_best_axis_1e-16_ohm_m2": 428, "resistivity_times_mean_free_path_along_worst_axis_1e-16_ohm_m2": 502, "spin_polarisation_of_current_percent": -24}, "structure": {"cell": {"a": 7.397, "b": 9.492, "c": 4.991, "beta": 101.17}, "sites": [["Eu", "2a", 0, 0, 0], ["Th", "2a", 0, 0.6032, 0], ["Ge", "4c", 0.216, 0.2865, 0.4208], ["O", "2b", 0, 0.2377, 0.5], ["O", "4c", 0.1228, 0.7925, 0.2743], ["O", "4c", 0.2085, 0.4417, 0.2307], ["O", "4c", 0.238, 0.6415, 0.7737]], "relaxed_in": "r²SCAN", "starting_structure": "a calculated one from the Alexandria database"}, "ground_state": {"method": "r²SCAN", "program": "dft", "energy_above_hull_meV_per_atom": 64, "magnetic_order": "ferromagnetic", "kind_of_order_is_decided_in_this_method": false}, "notes_on_the_results": {"notes": ["The plasma frequency is 0.56 eV at 14° from [10−1] and 0.52 across that direction, with a root mean square of 0.53.", "The resistivity times λ is 428 × 10⁻¹⁶ Ω m² at 19° from [10−1], 480 at 4° from [101] and 502 along b, with a harmonic mean of 468.", "The mean plasma frequency is 0.33 eV for the majority spin and 0.42 eV for the minority spin, which add in squares. In these sums the two spins have 0.10 and 0.01 states per eV and atom, with root-mean-square velocities of 0.82 and 3.52 × 10⁵ m/s. With one relaxation time, the current's spin polarisation is 24%, in favour of the minority spin.", "In this method it has few carriers, whose number rests on a slight overlap of the bands, so these figures are only rough.", "The remaining notes are on the crystal's structure and ground state.", "Going by its formulas, the lowest mixture of competing phases holds more trivalent Eu than the crystal does. r²SCAN binds that ion too weakly, and so puts the crystal too low against that mixture.", "The magnetic order is undecided, since the lowest states are too close to rank with confidence.", "r²SCAN puts europium's filled 4f states too high, which often closes a gap, and then makes its magnetic order unreliable. In that functional the crystal's electrons nearly fill whole bands, so the real one may well be a semiconductor.", "Spin–orbit coupling takes the ground state's density of states at the Fermi level from 0.13 to 0.00 per eV per atom."]}, "run_times": {"this_property": ["r²SCAN single point with band energies, 5 runs (11 atoms, 576 k-points, spin-polarised): from 45 s (bands at 125 k-points) to 1.9 min (bands at 918 k-points) on 16 vCPUs (Intel Xeon), summing to 6.9 min.", "BoltzTraP2, band interpolation and Boltzmann transport, 3 runs (11 atoms, 9 bands): from 7 s (358 irreducible k-points) to 12 s (918 irreducible k-points) on 4 vCPUs (Intel Xeon), summing to 27 s.", "Together these used 1.9 vCPU-hours."]}}